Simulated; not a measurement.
{"formula": "TiV5Ru6", "space_group": "Immm", "property": "Bader charges", "method": {"name": "r²SCAN, with Bader's analysis of the density", "program": "our DFT code", "known_error": "In our tests on over 100 crystals, our DFT code's and VASP's mean charges of an element differed by 0.01 e in the median, and by about 0.3 e at most, in perchlorates, where our DFT code's match a calculation with all the electrons."}, "notes": ["A Bader charge is not an oxidation state: in a salt it's usually smaller, and in an alloy it also counts how the atoms share the space.", "Our own script averages the atoms' charges, and gives any maximum of the density on a bond between two like atoms of a non-metal or metalloid to those atoms.", "Electrons between the atoms, as in an electride, count as an atom's unless the density has a maximum there.", "The remaining notes are on the crystal's structure and ground state.", "r²SCAN can give a metal moments that are too large, or that the real one lacks, and can choose the wrong order."], "caution": "The crystal's structure or ground state is in some doubt; see the notes after the results.", "values": {"mean_charges_e": {"Ti": 1.45, "V": 1.11, "Ru": -1.16}, "mean_basin_volumes_Å3": {"Ti": 8.6, "V": 9.4, "Ru": 17.9}}, "structure": {"cell": {"a": 4.242, "b": 6.013, "c": 12.783}, "sites": [["Ti", "2a", 0, 0, 0], ["V", "2d", 0.5, 0, 0.5], ["V", "4i", 0, 0, 0.332], ["V", "4j", 0.5, 0, 0.1711], ["Ru", "4h", 0, 0.2497, 0.5], ["Ru", "8l", 0, 0.2499, 0.1645]], "relaxed_in": "r²SCAN", "starting_structure": "a calculated one from the Alexandria database"}, "ground_state": {"method": "r²SCAN", "program": "our DFT code", "energy_above_hull_meV_per_atom": 25, "magnetic_order": "ferromagnetic", "kind_of_order_is_decided_in_this_method": false}, "notes_on_the_results": {"notes": ["The remaining notes are on the crystal's structure and ground state.", "The magnetic order is undecided, since the lowest states are too close to rank with confidence."]}, "run_times": {"this_property": ["Our DFT code, r²SCAN single point with Bader charges (12 atoms, 512 k-points, spin-polarised): 57 s on 16 vCPUs (Intel Xeon)."]}}